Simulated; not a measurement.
{"material": "amorphous Ta₀.₉Si₀.₁O₂.₄₅ on InGaAs₂", "family": "amorphous insulators on silicon, germanium and other cubic channels", "design": {"channel": "InGaAs2", "host": "Ta", "guest": "Si", "share": 0.1, "nitrogen": 0}, "what": "one periodic stack of amorphous Ta₀.₉Si₀.₁O₂.₄₅ and InGaAs₂(001), with two interfaces", "formula": "Ga24In24Ta36As40O110Si4", "method": "A stack is periodic, with two abrupt interfaces on InGaAs₂(001), and has no native oxide, interlayer, hydrogen or fixed charge. Both of the channel's faces end in Ga and In. The insulator has just enough extra anions to take the electrons of the faces' cut bonds. The channel is an unstrained, ordered cell of eight atoms, and not a random alloy. The insulator was melted and quenched between the faces by the learned potential PET-MAD, with every mass set to 25 u, under restraints that keep the channel whole, its back bonds free of anions, the anions apart and the film unpolarised. Then r²SCAN relaxed it for up to about eight steps at one k-point, with the channel's inner planes held, and lined up the two sides by the potentials at their atoms. The insulator's edges are medians over 6 cells of the glass alone, which PET-MAD quenched and r²SCAN relaxed. They are from PBE0 with 1/ε∞ of exact exchange, in one snapshot of PET-MAD's zero-point and 300 K vibrations. The channel's edges are HSE06's at r²SCAN's lattice, with the valence edge raised as spin–orbit coupling raises r²SCAN's. The code is our DFT code, but for the channel's lattice and spin–orbit shift and the glass's ε∞, which are VASP's.", "check_against_measurements": {"summary": "This method failed its check, against internal photoemission from one group on 12 channels and photoemission from seven groups on silicon. Between channels, a change in the insulator's conduction edge over the channel's valence edge was 0.68 eV off (root mean square), where 0.5 was allowed and predicting no change gives 0.70. A change of insulator was 0.69 eV off for electrons, against 0.64, and 0.87 for holes, against 0.92. Without silica, both were about twice as far off as predicting no change. Against internal photoemission, the conduction edges of insulators other than silica lay 0.5 eV too low on silicon, on average, and 0.5 eV too high on germanium. Barriers for holes were 0.7 eV too high on average, and Al₂O₃'s and HfO₂'s on silicon 0.9 to 2.3 eV too high. Nine of the alloy channels weren't compared, SiGe among them. The channel's gap, which the barrier for electrons subtracts, is unchecked, as are the density, the permittivity and the bonds.", "properties": {}}, "caveats": ["The potential feels no long-range field, and it sets where the ions near the interface end up, and so the interface's dipole. Melting eight pairs again in r²SCAN moved their mean barriers by up to 0.7 eV, and the standard errors leave that out.", "A stack has a gap if r²SCAN gives it over 0.3 eV at its one k-point. The others are averaged in, and the mean is unsound if they are the majority.", "By our own rule, a cell is partly crystallised if its cations' strongest Bragg peak is over half a perfect crystal's. Glassy ones have 0.15 to 0.4 of it, and some lie between.", "The hybrid's gaps of these glasses can miss those of real films by about 2 eV either way. Silica's is 9.9 eV against a measured 8.9 (Afanas'ev and Stesmans, 2000)."], "this_stack": {"electron_barrier_ev": 1.927, "hole_barrier_ev": 3.341, "r2scan_gap_at_one_k_point_ev": 1.452}, "mean_of_all_stacks": {"electron_barrier_ev": 1.94, "hole_barrier_ev": 3.328, "percent_with_a_gap": 100.0}, "partly_crystallised": false, "strongest_bragg_peak_of_the_cations": 0.243, "mean_atom_of_the_channel_faces": {"bonds_to_insulator_anions": 2.375, "bonds_to_insulator_cations": 0.312, "bonds_along_the_face": 0.0, "share_with_under_four_bonds": 0.0}, "largest_force_left_ev_angstrom": 0.48, "quench_ps": 13.8, "structure_from_learned_potential": {"lattice_angstrom": [[11.782, 0.0, 0.0], [0.0, 11.782, 0.0], [0.0, 0.0, 34.528]], "sites_fractional": [["Ga", 0.0165, 0.0055, 0.4188], ["In", 0.2272, 0.2426, 0.4207], ["Ga", 0.9912, 0.5212, 0.4287], ["In", 0.2778, 0.786, 0.4337], ["Ga", 0.483, 0.0084, 0.4285], ["In", 0.7968, 0.2879, 0.4244], ["Ga", 0.5461, 0.5493, 0.4346], ["In", 0.7702, 0.7575, 0.4186], ["As", 0.1127, 0.3938, 0.3842], ["As", 0.3834, 0.1331, 0.3826], ["As", 0.135, 0.8755, 0.3797], ["As", 0.3976, 0.638, 0.3909], ["As", 0.6223, 0.3864, 0.3905], ["As", 0.8924, 0.1342, 0.3812], ["As", 0.6177, 0.8904, 0.387], ["As", 0.8928, 0.6284, 0.3774], ["Ga", 0.0066, 0.2594, 0.3403], ["In", 0.2567, 0.0067, 0.3384], ["Ga", 0.0109, 0.7579, 0.3391], ["In", 0.2615, 0.5107, 0.3438], ["Ga", 0.5072, 0.259, 0.3431], ["In", 0.753, 0.0072, 0.3414], ["Ga", 0.5048, 0.756, 0.3435], ["In", 0.748, 0.4993, 0.3408], ["As", 0.1151, 0.125, 0.2986], ["As", 0.385, 0.375, 0.2986], ["As", 0.1151, 0.625, 0.2986], ["As", 0.385, 0.875, 0.2986], ["As", 0.6151, 0.125, 0.2986], ["As", 0.885, 0.375, 0.2986], ["As", 0.6151, 0.625, 0.2986], ["As", 0.885, 0.875, 0.2986], ["Ga", 0.0, 0.0, 0.2559], ["In", 0.25, 0.25, 0.2559], ["Ga", 0.0, 0.5, 0.2559], ["In", 0.25, 0.75, 0.2559], ["Ga", 0.5, 0.0, 0.2559], ["In", 0.75, 0.25, 0.2559], ["Ga", 0.5, 0.5, 0.2559], ["In", 0.75, 0.75, 0.2559], ["As", 0.1151, 0.375, 0.2133], ["As", 0.385, 0.125, 0.2133], ["As", 0.1151, 0.875, 0.2133], ["As", 0.385, 0.625, 0.2133], ["As", 0.6151, 0.375, 0.2133], ["As", 0.885, 0.125, 0.2133], ["As", 0.6151, 0.875, 0.2133], ["As", 0.885, 0.625, 0.2133], ["Ga", 0.0, 0.25, 0.1706], ["In", 0.25, 0.0, 0.1706], ["Ga", 0.0, 0.75, 0.1706], ["In", 0.25, 0.5, 0.1706], ["Ga", 0.5, 0.25, 0.1706], ["In", 0.75, 0.0, 0.1706], ["Ga", 0.5, 0.75, 0.1706], ["In", 0.75, 0.5, 0.1706], ["As", 0.1151, 0.125, 0.128], ["As", 0.385, 0.375, 0.128], ["As", 0.1151, 0.625, 0.128], ["As", 0.385, 0.875, 0.128], ["As", 0.6151, 0.125, 0.128], ["As", 0.885, 0.375, 0.128], ["As", 0.6151, 0.625, 0.128], ["As", 0.885, 0.875, 0.128], ["Ga", 0.9997, 0.0026, 0.0853], ["In", 0.248, 0.2483, 0.0839], ["Ga", 0.9951, 0.5047, 0.0872], ["In", 0.245, 0.7573, 0.0839], ["Ga", 0.4931, 0.0062, 0.0869], ["In", 0.7446, 0.2524, 0.0844], ["Ga", 0.5003, 0.5008, 0.0869], ["In", 0.7477, 0.7505, 0.0837], ["As", 0.1043, 0.3787, 0.0446], ["As", 0.3754, 0.1142, 0.0415], ["As", 0.1198, 0.8921, 0.0392], ["As", 0.3816, 0.6199, 0.0453], ["As", 0.6124, 0.3844, 0.0417], ["As", 0.869, 0.1126, 0.0431], ["As", 0.5961, 0.8763, 0.0458], ["As", 0.8761, 0.6109, 0.0436], ["Ga", 0.967, 0.2618, 0.0085], ["In", 0.267, 0.9875, 0.9842], ["Ga", 0.9784, 0.7644, 0.0108], ["In", 0.2451, 0.4982, 0.0035], ["Ga", 0.4685, 0.2729, 0.0069], ["In", 0.7179, 0.9953, 0.9988], ["Ga", 0.5052, 0.7267, 0.0026], ["In", 0.7384, 0.491, 0.9884], ["O", 0.8091, 0.7956, 0.9052], ["O", 0.8404, 0.7282, 0.4772], ["O", 0.2125, 0.3778, 0.9222], ["O", 0.9362, 0.4001, 0.7675], ["O", 0.1625, 0.4063, 0.7743], ["O", 0.6581, 0.5905, 0.6549], ["O", 0.5679, 0.7948, 0.4882], ["O", 0.6434, 0.8725, 0.9533], ["O", 0.475, 0.2346, 0.9513], ["O", 0.6614, 0.6304, 0.5445], ["Ta", 0.0296, 0.1316, 0.6875], ["Ta", 0.4896, 0.887, 0.9259], ["O", 0.6635, 0.9517, 0.8143], ["O", 0.8363, 0.731, 0.6604], ["O", 0.3758, 0.1383, 0.5381], ["O", 0.3756, 0.3743, 0.7449], ["O", 0.1482, 0.1621, 0.5823], ["O", 0.9226, 0.0723, 0.5602], ["Ta", 0.0053, 0.5142, 0.5813], ["Ta", 0.9982, 0.2112, 0.5831], ["Ta", 0.1501, 0.7264, 0.932], ["O", 0.6812, 0.1351, 0.965], ["O", 0.0053, 0.2378, 0.8812], ["O", 0.0216, 0.245, 0.5149], ["O", 0.0977, 0.5368, 0.633], ["O", 0.4028, 0.8824, 0.8781], ["O", 0.9736, 0.176, 0.6359], ["O", 0.3995, 0.0286, 0.697], ["Ta", 0.9821, 0.1276, 0.8445], ["O", 0.8922, 0.8608, 0.5958], ["O", 0.7341, 0.4311, 0.5159], ["Ta", 0.3187, 0.402, 0.7971], ["Ta", 0.4163, 0.8322, 0.5107], ["O", 0.7772, 0.4192, 0.6879], ["O", 0.2292, 0.1446, 0.9587], ["Si", 0.0455, 0.3779, 0.7971], ["O", 0.4626, 0.6623, 0.6391], ["O", 0.1711, 0.611, 0.8877], ["O", 0.5299, 0.1194, 0.4631], ["O", 0.1478, 0.9319, 0.5858], ["O", 0.4604, 0.341, 0.8191], ["O", 0.009, 0.9785, 0.6866], ["O", 0.5417, 0.2932, 0.5286], ["O", 0.392, 0.914, 0.4567], ["O", 0.5185, 0.971, 0.5263], ["O", 0.6427, 0.6639, 0.9879], ["Ta", 0.5381, 0.654, 0.5919], ["Ta", 0.7998, 0.8224, 0.7166], ["O", 0.7961, 0.9273, 0.7571], ["O", 0.0316, 0.4503, 0.836], ["Ta", 0.5252, 0.1238, 0.5167], ["O", 0.5109, 0.7451, 0.8293], ["O", 0.6853, 0.1171, 0.5349], ["O", 0.292, 0.219, 0.8025], ["O", 0.1086, 0.0436, 0.8263], ["O", 0.05, 0.6421, 0.4561], ["O", 0.3543, 0.5589, 0.8017], ["O", 0.2219, 0.883, 0.7008], ["O", 0.219, 0.6179, 0.9626], ["O", 0.8668, 0.531, 0.6117], ["Ta", 0.0087, 0.7869, 0.4762], ["Ta", 0.9218, 0.8604, 0.8763], ["O", 0.3998, 0.2811, 0.6741], ["O", 0.481, 0.4946, 0.691], ["O", 0.4579, 0.06, 0.8263], ["Ta", 0.7559, 0.7476, 0.957], ["O", 0.9416, 0.0156, 0.8842], ["O", 0.6045, 0.9276, 0.8843], ["O", 0.6676, 0.6354, 0.4518], ["O", 0.5138, 0.6299, 0.7482], ["O", 0.2657, 0.4563, 0.6852], ["O", 0.9456, 0.5394, 0.6962], ["O", 0.6437, 0.3907, 0.948], ["O", 0.1634, 0.0703, 0.5156], ["O", 0.9529, 0.7841, 0.7238], ["O", 0.3332, 0.7199, 0.4872], ["Ta", 0.3099, 0.2608, 0.9395], ["Ta", 0.8753, 0.3431, 0.5105], ["Si", 0.1206, 0.1773, 0.4905], ["O", 0.2467, 0.4053, 0.8469], ["O", 0.7174, 0.9969, 0.6046], ["Si", 0.3846, 0.4, 0.6994], ["O", 0.9284, 0.8926, 0.4423], ["O", 0.2214, 0.8603, 0.9442], ["O", 0.1051, 0.1439, 0.7383], ["Ta", 0.1181, 0.514, 0.6832], ["O", 0.0837, 0.1253, 0.4469], ["O", 0.7502, 0.9253, 0.6783], ["Ta", 0.5812, 0.4427, 0.5276], ["O", 0.8625, 0.291, 0.5623], ["O", 0.1853, 0.1468, 0.6686], ["O", 0.2212, 0.2634, 0.4786], ["O", 0.4689, 0.8757, 0.7744], ["O", 0.4484, 0.7566, 0.9537], ["O", 0.7518, 0.8696, 0.5294], ["O", 0.341, 0.3552, 0.9866], ["O", 0.302, 0.7561, 0.7578], ["O", 0.4259, 0.0002, 0.9538], ["O", 0.0642, 0.787, 0.6395], ["O", 0.1431, 0.8567, 0.4661], ["O", 0.3473, 0.0792, 0.6133], ["Ta", 0.2558, 0.0525, 0.5607], ["Ta", 0.1872, 0.115, 0.7836], ["O", 0.0777, 0.6584, 0.5728], ["O", 0.0426, 0.2394, 0.8052], ["Ta", 0.5372, 0.6477, 0.6917], ["Ta", 0.4259, 0.6952, 0.7858], ["Ta", 0.0473, 0.8164, 0.5828], ["O", 0.9565, 0.4899, 0.5313], ["O", 0.8682, 0.3615, 0.9787], ["Ta", 0.765, 0.8556, 0.6284], ["O", 0.2781, 0.0024, 0.7655], ["O", 0.8734, 0.8639, 0.8241], ["Ta", 0.8135, 0.5633, 0.6611], ["Ta", 0.6986, 0.7275, 0.5041], ["O", 0.0535, 0.3564, 0.6922], ["O", 0.5706, 0.2152, 0.8789], ["O", 0.4628, 0.7924, 0.699], ["O", 0.0175, 0.7342, 0.9599], ["O", 0.8537, 0.0827, 0.8132], ["Ta", 0.444, 0.2052, 0.8471], ["Ta", 0.368, 0.8906, 0.7317], ["O", 0.6892, 0.7106, 0.7168], ["O", 0.8965, 0.2105, 0.7104], ["O", 0.0567, 0.7929, 0.8846], ["O", 0.9105, 0.4107, 0.4542], ["O", 0.9971, 0.4458, 0.9132], ["Ta", 0.0858, 0.8129, 0.6913], ["O", 0.4548, 0.7361, 0.5579], ["O", 0.139, 0.6628, 0.7026], ["O", 0.3381, 0.2092, 0.8867], ["Ta", 0.1331, 0.463, 0.8814], ["O", 0.0097, 0.2104, 0.9591], ["Ta", 0.9089, 0.3684, 0.7152], ["Ta", 0.7789, 0.009, 0.5548], ["Ta", 0.9276, 0.3092, 0.9283], ["O", 0.5091, 0.4953, 0.4837], ["O", 0.0583, 0.3667, 0.5884], ["Ta", 0.3391, 0.1337, 0.6629], ["O", 0.8018, 0.2347, 0.4808], ["Si", 0.7923, 0.9607, 0.8029], ["O", 0.3097, 0.9118, 0.5404], ["O", 0.0009, 0.8249, 0.5295], ["O", 0.8101, 0.6033, 0.948], ["O", 0.8414, 0.837, 0.9919], ["O", 0.7897, 0.2587, 0.9062], ["O", 0.6527, 0.7688, 0.6077], ["Ta", 0.5198, 0.9096, 0.839], ["O", 0.5207, 0.4994, 0.5763], ["Ta", 0.6393, 0.2459, 0.93]]}, "structure_after_r2scan": {"lattice_angstrom": [[11.782, 0.0, 0.0], [0.0, 11.782, 0.0], [0.0, 0.0, 34.528]], "sites_fractional": [["Ga", 0.0143, 0.9925, 0.4197], ["In", 0.228, 0.2345, 0.4229], ["Ga", 0.9944, 0.506, 0.4287], ["In", 0.2729, 0.7773, 0.4318], ["Ga", 0.4864, 0.9988, 0.4289], ["In", 0.7938, 0.2768, 0.4241], ["Ga", 0.5495, 0.551, 0.4304], ["In", 0.7827, 0.7625, 0.4167], ["As", 0.1154, 0.3842, 0.3845], ["As", 0.3867, 0.1297, 0.3845], ["As", 0.133, 0.8716, 0.3788], ["As", 0.3977, 0.6364, 0.3888], ["As", 0.622, 0.3819, 0.3905], ["As", 0.8945, 0.1271, 0.3814], ["As", 0.6197, 0.8853, 0.3867], ["As", 0.8968, 0.6207, 0.3779], ["Ga", 0.0052, 0.2553, 0.3401], ["In", 0.257, 0.0072, 0.339], ["Ga", 0.0083, 0.7543, 0.3387], ["In", 0.2592, 0.5083, 0.3435], ["Ga", 0.5059, 0.2566, 0.3427], ["In", 0.7519, 0.0056, 0.3411], ["Ga", 0.5053, 0.7555, 0.3423], ["In", 0.7475, 0.4978, 0.3409], ["As", 0.1151, 0.125, 0.2986], ["As", 0.385, 0.375, 0.2986], ["As", 0.1151, 0.625, 0.2986], ["As", 0.385, 0.875, 0.2986], ["As", 0.6151, 0.125, 0.2986], ["As", 0.885, 0.375, 0.2986], ["As", 0.6151, 0.625, 0.2986], ["As", 0.885, 0.875, 0.2986], ["Ga", 0.0, 0.0, 0.2559], ["In", 0.25, 0.25, 0.2559], ["Ga", 0.0, 0.5, 0.2559], ["In", 0.25, 0.75, 0.2559], ["Ga", 0.5, 0.0, 0.2559], ["In", 0.75, 0.25, 0.2559], ["Ga", 0.5, 0.5, 0.2559], ["In", 0.75, 0.75, 0.2559], ["As", 0.1151, 0.375, 0.2133], ["As", 0.385, 0.125, 0.2133], ["As", 0.1151, 0.875, 0.2133], ["As", 0.385, 0.625, 0.2133], ["As", 0.6151, 0.375, 0.2133], ["As", 0.885, 0.125, 0.2133], ["As", 0.6151, 0.875, 0.2133], ["As", 0.885, 0.625, 0.2133], ["Ga", 0.0, 0.25, 0.1706], ["In", 0.25, 0.0, 0.1706], ["Ga", 0.0, 0.75, 0.1706], ["In", 0.25, 0.5, 0.1706], ["Ga", 0.5, 0.25, 0.1706], ["In", 0.75, 0.0, 0.1706], ["Ga", 0.5, 0.75, 0.1706], ["In", 0.75, 0.5, 0.1706], ["As", 0.1151, 0.125, 0.128], ["As", 0.385, 0.375, 0.128], ["As", 0.1151, 0.625, 0.128], ["As", 0.385, 0.875, 0.128], ["As", 0.6151, 0.125, 0.128], ["As", 0.885, 0.375, 0.128], ["As", 0.6151, 0.625, 0.128], ["As", 0.885, 0.875, 0.128], ["Ga", 0.0002, 0.001, 0.0851], ["In", 0.2497, 0.2458, 0.0838], ["Ga", 0.9964, 0.5025, 0.0868], ["In", 0.2459, 0.755, 0.0841], ["Ga", 0.4946, 0.0042, 0.0865], ["In", 0.7452, 0.2507, 0.0843], ["Ga", 0.5016, 0.4981, 0.0866], ["In", 0.7504, 0.7472, 0.084], ["As", 0.1034, 0.3735, 0.0441], ["As", 0.3728, 0.1068, 0.041], ["As", 0.1175, 0.8855, 0.0391], ["As", 0.3808, 0.6159, 0.0453], ["As", 0.609, 0.3777, 0.0409], ["As", 0.8677, 0.1075, 0.0428], ["As", 0.5963, 0.8695, 0.046], ["As", 0.8731, 0.6042, 0.0433], ["Ga", 0.966, 0.2561, 0.0084], ["In", 0.2636, 0.9749, 0.9842], ["Ga", 0.977, 0.7558, 0.0108], ["In", 0.2473, 0.49, 0.0034], ["Ga", 0.4646, 0.2632, 0.006], ["In", 0.7174, 0.9872, 0.9986], ["Ga", 0.5077, 0.7194, 0.0026], ["In", 0.7356, 0.4825, 0.9879], ["O", 0.8088, 0.7851, 0.904], ["O", 0.8495, 0.7061, 0.4763], ["O", 0.204, 0.3613, 0.9203], ["O", 0.92, 0.3629, 0.7685], ["O", 0.149, 0.3913, 0.7716], ["O", 0.6792, 0.5591, 0.669], ["O", 0.5731, 0.8015, 0.4873], ["O", 0.6391, 0.8608, 0.9533], ["O", 0.4696, 0.2242, 0.9502], ["O", 0.6616, 0.6147, 0.5367], ["Ta", 0.0269, 0.102, 0.6865], ["Ta", 0.4847, 0.872, 0.9254], ["O", 0.6639, 0.9284, 0.814], ["O", 0.8497, 0.7028, 0.6629], ["O", 0.3813, 0.1248, 0.542], ["O", 0.3617, 0.3619, 0.7419], ["O", 0.1331, 0.1227, 0.5824], ["O", 0.8877, 0.0606, 0.5628], ["Ta", 0.9932, 0.478, 0.5802], ["Ta", 0.9858, 0.1829, 0.5822], ["Ta", 0.15, 0.7121, 0.931], ["O", 0.6747, 0.1283, 0.966], ["O", 0.9991, 0.2222, 0.8808], ["O", 0.0172, 0.2156, 0.5171], ["O", 0.0397, 0.5095, 0.6421], ["O", 0.3993, 0.8647, 0.8773], ["O", 0.9676, 0.1509, 0.6363], ["O", 0.3914, 0.0084, 0.6986], ["Ta", 0.9769, 0.1108, 0.8444], ["O", 0.9208, 0.8329, 0.5974], ["O", 0.7343, 0.4109, 0.5119], ["Ta", 0.3088, 0.382, 0.7951], ["Ta", 0.4203, 0.812, 0.5064], ["O", 0.7977, 0.3719, 0.6758], ["O", 0.2257, 0.1319, 0.9584], ["Si", 0.0351, 0.3561, 0.7958], ["O", 0.4963, 0.6527, 0.6375], ["O", 0.1629, 0.5913, 0.8866], ["O", 0.5333, 0.0998, 0.4669], ["O", 0.1727, 0.8898, 0.5822], ["O", 0.4513, 0.3239, 0.817], ["O", 0.0139, 0.9485, 0.6838], ["O", 0.5266, 0.2958, 0.5217], ["O", 0.3939, 0.9006, 0.456], ["O", 0.5699, 0.9756, 0.5364], ["O", 0.6436, 0.655, 0.988], ["Ta", 0.5519, 0.6415, 0.5873], ["Ta", 0.8042, 0.8115, 0.7155], ["O", 0.7967, 0.9216, 0.755], ["O", 0.02, 0.431, 0.8343], ["Ta", 0.5283, 0.1267, 0.5198], ["O", 0.5092, 0.7235, 0.8305], ["O", 0.6779, 0.1478, 0.5442], ["O", 0.2859, 0.1997, 0.8003], ["O", 0.102, 0.022, 0.8268], ["O", 0.0603, 0.6254, 0.4556], ["O", 0.3521, 0.5365, 0.8013], ["O", 0.219, 0.8539, 0.7049], ["O", 0.223, 0.6034, 0.9604], ["O", 0.8502, 0.5117, 0.6062], ["Ta", 0.0133, 0.7656, 0.4762], ["Ta", 0.9226, 0.8438, 0.8741], ["O", 0.3961, 0.2644, 0.6735], ["O", 0.4641, 0.4859, 0.6888], ["O", 0.4574, 0.043, 0.8264], ["Ta", 0.7553, 0.7396, 0.9558], ["O", 0.9392, 0.998, 0.884], ["O", 0.5996, 0.9126, 0.8839], ["O", 0.6675, 0.644, 0.4478], ["O", 0.5204, 0.6063, 0.7496], ["O", 0.2502, 0.4323, 0.6803], ["O", 0.9309, 0.5062, 0.7066], ["O", 0.6403, 0.38, 0.9472], ["O", 0.1737, 0.0524, 0.5152], ["O", 0.9555, 0.768, 0.7271], ["O", 0.3289, 0.7039, 0.4862], ["Ta", 0.3042, 0.2483, 0.9386], ["Ta", 0.8754, 0.3242, 0.5089], ["Si", 0.1208, 0.1582, 0.4915], ["O", 0.2346, 0.3849, 0.8442], ["O", 0.7103, 0.9508, 0.6032], ["Si", 0.3719, 0.3858, 0.6963], ["O", 0.9269, 0.8764, 0.4429], ["O", 0.2227, 0.8449, 0.9438], ["O", 0.1003, 0.1099, 0.7385], ["Ta", 0.1009, 0.4837, 0.6887], ["O", 0.0838, 0.1101, 0.448], ["O", 0.7734, 0.9053, 0.6733], ["Ta", 0.5827, 0.4409, 0.5226], ["O", 0.8672, 0.2902, 0.5633], ["O", 0.1836, 0.1279, 0.6695], ["O", 0.2148, 0.2528, 0.481], ["O", 0.4714, 0.8554, 0.775], ["O", 0.4482, 0.7416, 0.9535], ["O", 0.7621, 0.8582, 0.5256], ["O", 0.3367, 0.3446, 0.9855], ["O", 0.304, 0.7345, 0.7606], ["O", 0.4232, 0.9849, 0.9541], ["O", 0.0863, 0.756, 0.6404], ["O", 0.142, 0.8466, 0.4658], ["O", 0.3432, 0.0592, 0.6141], ["Ta", 0.2593, 0.0313, 0.5616], ["Ta", 0.1821, 0.0901, 0.784], ["O", 0.0852, 0.6125, 0.5777], ["O", 0.0447, 0.2184, 0.8053], ["Ta", 0.5418, 0.6301, 0.693], ["Ta", 0.4289, 0.6708, 0.7867], ["Ta", 0.0685, 0.7754, 0.5833], ["O", 0.9625, 0.4667, 0.5282], ["O", 0.8651, 0.352, 0.9784], ["Ta", 0.7889, 0.8223, 0.6255], ["O", 0.2766, 0.9763, 0.7685], ["O", 0.8754, 0.8493, 0.8217], ["Ta", 0.8313, 0.5304, 0.6607], ["Ta", 0.7042, 0.7212, 0.4997], ["O", 0.0458, 0.32, 0.696], ["O", 0.5654, 0.2054, 0.878], ["O", 0.4554, 0.768, 0.7003], ["O", 0.0215, 0.7199, 0.9607], ["O", 0.8467, 0.0691, 0.8136], ["Ta", 0.4397, 0.1893, 0.8462], ["Ta", 0.3664, 0.8695, 0.7335], ["O", 0.6793, 0.719, 0.7174], ["O", 0.8921, 0.1671, 0.712], ["O", 0.058, 0.7789, 0.8838], ["O", 0.9121, 0.3946, 0.4543], ["O", 0.9883, 0.4316, 0.9121], ["Ta", 0.0861, 0.7832, 0.6928], ["O", 0.4638, 0.7282, 0.5558], ["O", 0.1313, 0.6315, 0.7068], ["O", 0.3348, 0.1937, 0.8859], ["Ta", 0.1225, 0.4447, 0.8797], ["O", 0.0059, 0.1986, 0.9595], ["Ta", 0.8991, 0.3259, 0.7154], ["Ta", 0.7349, 0.999, 0.5527], ["Ta", 0.9215, 0.2944, 0.9281], ["O", 0.5124, 0.5011, 0.4799], ["O", 0.0597, 0.3387, 0.5908], ["Ta", 0.337, 0.1151, 0.6635], ["O", 0.8052, 0.2121, 0.4795], ["Si", 0.7916, 0.9453, 0.8013], ["O", 0.3388, 0.9088, 0.5378], ["O", 0.0184, 0.7802, 0.5306], ["O", 0.8083, 0.5946, 0.9477], ["O", 0.8418, 0.829, 0.9904], ["O", 0.7845, 0.2421, 0.9061], ["O", 0.6908, 0.7186, 0.6031], ["Ta", 0.5175, 0.8906, 0.8381], ["O", 0.5267, 0.4886, 0.5734], ["Ta", 0.6336, 0.2355, 0.9296]]}, "definitions": "The barrier for holes is the channel's valence edge less the insulator's, and that for electrons is the insulator's conduction edge less the channel's. By our own rule, the glass's valence edge passes over one filled level for every 20 anions, which in oxides usually puts it 0.2 to 0.7 eV under the highest, and with nitrogen can put it further. Its conduction edge passes over up to as many empty levels that are spread over fewer than ten atoms.", "run_times": ["r²SCAN and HSE06 on the channel's crystal in our DFT code (8 atoms): 279 s on 16 vCPUs (AMD EPYC).", "melt, quench and vibrations of the glass with PET-MAD, 6 runs (100 atoms): 1,555 to 1,980 s each on 4 vCPUs (AMD EPYC).", "r²SCAN relaxation of the glass in our DFT code, 6 runs (100 atoms): 198 to 371 s each on 16 vCPUs (AMD EPYC, Intel Xeon).", "levels of the glass in our DFT code, once with HSE06 and twice with dielectric-dependent PBE0, 6 runs (100 atoms): 230 to 503 s each on 16 vCPUs (AMD EPYC, Intel Xeon).", "melt and quench of the insulator on the channel with PET-MAD, 10 runs (238 atoms): 548 to 1,627 s each on 16 vCPUs (AMD EPYC, Intel Xeon).", "r²SCAN relaxation of the stack in our DFT code, 10 runs (238 atoms): 249 to 848 s each on 16 vCPUs (AMD EPYC, Intel Xeon)."]}